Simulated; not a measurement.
{"material": "amorphous Ba₀.₆Si₀.₄O₁.₂N₀.₁₃ on GaSb", "family": "amorphous insulators on silicon, germanium and other cubic channels", "design": {"channel": "GaSb", "host": "Ba", "guest": "Si", "share": 0.4, "nitrogen": 0.1}, "what": "one cell of amorphous Ba₀.₆Si₀.₄O₁.₂N₀.₁₃", "formula": "Ba27N6O54Si18", "method": "Quenched from the melt with the learned potential PET-MAD, which also gave the vibrations, and relaxed with its cell in r²SCAN (our DFT code). The gap with vibrations is from one snapshot, so its difference from the gap at rest is noisy. A gap is at Γ. It passes over one filled level for every 20 anions, and up to as many empty ones that are spread over fewer than ten atoms. The optical permittivity is from r²SCAN in VASP.", "check_against_measurements": {"summary": "This method failed its check, against internal photoemission from one group on 12 channels and photoemission from seven groups on silicon. Between channels, a change in the insulator's conduction edge over the channel's valence edge was 0.68 eV off (root mean square), where 0.5 was allowed and predicting no change gives 0.70. A change of insulator was 0.69 eV off for electrons, against 0.64, and 0.87 for holes, against 0.92. Without silica, both were about twice as far off as predicting no change. Against internal photoemission, the conduction edges of insulators other than silica lay 0.5 eV too low on silicon, on average, and 0.5 eV too high on germanium. Barriers for holes were 0.7 eV too high on average, and Al₂O₃'s and HfO₂'s on silicon 0.9 to 2.3 eV too high. Nine of the alloy channels weren't compared, SiGe among them. The channel's gap, which the barrier for electrons subtracts, is unchecked, as are the density, the permittivity and the bonds.", "properties": {}}, "caveats": ["By our own rule, a cell is partly crystallised if its cations' strongest Bragg peak is over half a perfect crystal's. Glassy ones have 0.15 to 0.4 of it, and some lie between.", "The hybrid's gaps of these glasses can miss those of real films by about 2 eV either way. Silica's is 9.9 eV against a measured 8.9 (Afanas'ev and Stesmans, 2000)."], "quench_ps": 14.1, "partly_crystallised": false, "density_g_cm3": 4.586, "optical_permittivity_zz": 3.106, "gap_ev": {"r2scan": 3.51, "hse06": 4.42, "dielectric_dependent_pbe0": 5.757, "dielectric_dependent_pbe0_with_vibrations": 5.501}, "cations": {"Ba": {"anions_around": 6.0, "median_bond_angstrom": 2.733}, "Si": {"anions_around": 4.0, "median_bond_angstrom": 1.648}}, "largest_force_left_ev_angstrom": 0.039, "structure_from_learned_potential": {"lattice_angstrom": [[12.362, 0.0, 0.0], [0.0, 12.362, 0.0], [0.0, 0.0, 12.362]], "sites_fractional": [["O", 0.3314, 0.5512, 0.5257], ["O", 0.9949, 0.5405, 0.6762], ["O", 0.6283, 0.4156, 0.6526], ["Si", 0.1987, 0.1556, 0.5886], ["O", 0.7383, 0.2633, 0.1149], ["O", 0.7228, 0.2214, 0.6195], ["Si", 0.8132, 0.011, 0.1584], ["Si", 0.4914, 0.8386, 0.7296], ["Ba", 0.9988, 0.0282, 0.9244], ["O", 0.3171, 0.2392, 0.3793], ["Ba", 0.471, 0.6624, 0.0022], ["O", 0.1891, 0.1272, 0.939], ["N", 0.8105, 0.0984, 0.7845], ["Si", 0.9492, 0.6237, 0.585], ["Si", 0.4043, 0.1759, 0.453], ["O", 0.1709, 0.4011, 0.8623], ["Ba", 0.3542, 0.0929, 0.804], ["Si", 0.6229, 0.5049, 0.1831], ["O", 0.8393, 0.5925, 0.5179], ["O", 0.359, 0.8239, 0.721], ["Ba", 0.027, 0.3369, 0.7298], ["Ba", 0.5128, 0.3465, 0.9346], ["Ba", 0.667, 0.9262, 0.9142], ["Si", 0.2938, 0.7606, 0.272], ["N", 0.1712, 0.7122, 0.3172], ["O", 0.602, 0.4905, 0.0534], ["Ba", 0.1418, 0.2978, 0.0386], ["O", 0.1763, 0.0942, 0.7014], ["O", 0.0725, 0.8625, 0.8319], ["N", 0.2305, 0.6149, 0.9077], ["Ba", 0.2051, 0.0722, 0.3017], ["O", 0.9394, 0.3297, 0.1378], ["O", 0.6302, 0.7568, 0.3532], ["O", 0.8897, 0.3439, 0.3513], ["Si", 0.781, 0.1974, 0.8731], ["O", 0.1326, 0.0934, 0.4939], ["Ba", 0.2347, 0.652, 0.6837], ["N", 0.6831, 0.0477, 0.1419], ["O", 0.507, 0.2495, 0.4873], ["Ba", 0.2481, 0.8246, 0.9294], ["O", 0.5278, 0.2005, 0.0917], ["O", 0.9906, 0.8075, 0.4014], ["O", 0.784, 0.632, 0.8759], ["Si", 0.2701, 0.4836, 0.9001], ["Ba", 0.9283, 0.1311, 0.4093], ["Ba", 0.9173, 0.5842, 0.3109], ["Ba", 0.7328, 0.7615, 0.1556], ["O", 0.5462, 0.754, 0.8141], ["O", 0.7301, 0.3105, 0.8136], ["O", 0.5394, 0.2393, 0.7393], ["Si", 0.5355, 0.6719, 0.3338], ["O", 0.9341, 0.1835, 0.6134], ["Ba", 0.684, 0.6255, 0.7093], ["Ba", 0.17, 0.5806, 0.1295], ["O", 0.5147, 0.9644, 0.77], ["O", 0.3518, 0.0002, 0.997], ["O", 0.8536, 0.9287, 0.0615], ["Si", 0.1026, 0.7418, 0.4326], ["N", 0.3987, 0.7021, 0.353], ["O", 0.3328, 0.489, 0.3223], ["O", 0.3757, 0.4647, 0.818], ["O", 0.0596, 0.446, 0.257], ["Ba", 0.9808, 0.6826, 0.8578], ["Ba", 0.0458, 0.932, 0.6388], ["O", 0.5237, 0.5661, 0.4198], ["O", 0.5863, 0.406, 0.2566], ["O", 0.8428, 0.9545, 0.2741], ["O", 0.0662, 0.2364, 0.2867], ["Si", 0.8645, 0.2344, 0.0846], ["O", 0.5512, 0.6174, 0.2121], ["Ba", 0.5825, 0.0561, 0.5916], ["Si", 0.6515, 0.2988, 0.7043], ["O", 0.1823, 0.2864, 0.5967], ["Si", 0.3847, 0.5712, 0.4081], ["O", 0.3081, 0.8897, 0.2933], ["O", 0.3104, 0.734, 0.1437], ["O", 0.7979, 0.0257, 0.5706], ["Si", 0.2455, 0.0643, 0.0411], ["Ba", 0.1751, 0.4093, 0.4289], ["O", 0.6756, 0.1563, 0.9477], ["O", 0.171, 0.8005, 0.5293], ["Ba", 0.0241, 0.8434, 0.188], ["O", 0.3369, 0.1445, 0.571], ["Ba", 0.6809, 0.3893, 0.436], ["O", 0.8962, 0.1208, 0.147], ["O", 0.3121, 0.4309, 0.021], ["O", 0.1541, 0.9802, 0.0883], ["O", 0.0533, 0.6265, 0.4922], ["O", 0.5499, 0.8318, 0.6098], ["Ba", 0.7915, 0.8297, 0.4745], ["Ba", 0.4763, 0.9719, 0.1734], ["Si", 0.6513, 0.1644, 0.0827], ["Ba", 0.8164, 0.4913, 0.0083], ["O", 0.7472, 0.5421, 0.203], ["Ba", 0.403, 0.3257, 0.2089], ["Si", 0.9869, 0.337, 0.2644], ["O", 0.4408, 0.0589, 0.4074], ["O", 0.5748, 0.8238, 0.0632], ["O", 0.2788, 0.1565, 0.1297], ["Si", 0.8234, 0.1283, 0.6525], ["Ba", 0.402, 0.3759, 0.6324], ["O", 0.9272, 0.7428, 0.6387], ["Ba", 0.3673, 0.8764, 0.4975], ["N", 0.8873, 0.2377, 0.9511], ["O", 0.9649, 0.6621, 0.1105]]}, "structure_after_r2scan": {"lattice_angstrom": [[11.934, 0.047, 0.055], [0.047, 12.527, 0.041], [0.055, 0.041, 12.501]], "sites_fractional": [["O", 0.3351, 0.55, 0.5203], ["O", 0.0035, 0.5333, 0.6796], ["O", 0.6244, 0.4236, 0.6733], ["Si", 0.1961, 0.1507, 0.5873], ["O", 0.7312, 0.2576, 0.1105], ["O", 0.7229, 0.2328, 0.6292], ["Si", 0.8068, 0.0084, 0.1652], ["Si", 0.4992, 0.8398, 0.7177], ["Ba", 0.004, 0.0242, 0.928], ["O", 0.3172, 0.2417, 0.3851], ["Ba", 0.466, 0.6549, 0.0083], ["O", 0.1939, 0.1428, 0.9402], ["N", 0.8248, 0.1062, 0.7824], ["Si", 0.9477, 0.6109, 0.5887], ["Si", 0.4066, 0.173, 0.4537], ["O", 0.1008, 0.4554, 0.92], ["Ba", 0.3566, 0.106, 0.8], ["Si", 0.6336, 0.4942, 0.1758], ["O", 0.838, 0.5672, 0.5259], ["O", 0.366, 0.8142, 0.7021], ["Ba", 0.0488, 0.3351, 0.7433], ["Ba", 0.4842, 0.345, 0.9357], ["Ba", 0.6555, 0.931, 0.9141], ["Si", 0.2935, 0.758, 0.2743], ["N", 0.1716, 0.7052, 0.3233], ["O", 0.5929, 0.4716, 0.053], ["Ba", 0.1366, 0.3006, 0.0562], ["O", 0.1707, 0.0927, 0.7009], ["O", 0.0775, 0.8579, 0.8286], ["N", 0.245, 0.6272, 0.8996], ["Ba", 0.2098, 0.0786, 0.3006], ["O", 0.9309, 0.3266, 0.1438], ["O", 0.6521, 0.7396, 0.3406], ["O", 0.8818, 0.3436, 0.3568], ["Si", 0.7881, 0.1946, 0.8767], ["O", 0.131, 0.0881, 0.4936], ["Ba", 0.2363, 0.648, 0.6775], ["N", 0.6742, 0.0469, 0.1392], ["O", 0.5121, 0.2446, 0.4896], ["Ba", 0.2648, 0.8324, 0.9148], ["O", 0.5185, 0.2034, 0.0789], ["O", 0.984, 0.801, 0.4068], ["O", 0.7887, 0.6358, 0.9012], ["Si", 0.2353, 0.4927, 0.9026], ["Ba", 0.9278, 0.1375, 0.4106], ["Ba", 0.9024, 0.5967, 0.3152], ["Ba", 0.7585, 0.7323, 0.0937], ["O", 0.5572, 0.7586, 0.803], ["O", 0.7334, 0.3103, 0.8245], ["O", 0.5347, 0.2444, 0.7471], ["Si", 0.548, 0.6633, 0.3242], ["O", 0.9405, 0.2075, 0.6104], ["Ba", 0.7037, 0.6329, 0.7158], ["Ba", 0.1633, 0.5857, 0.1325], ["O", 0.5075, 0.9637, 0.7635], ["O", 0.3619, 0.0114, 0.9891], ["O", 0.8559, 0.9285, 0.0715], ["Si", 0.1002, 0.7364, 0.4365], ["N", 0.4074, 0.7002, 0.3468], ["O", 0.3343, 0.4895, 0.3197], ["O", 0.2873, 0.4296, 0.7956], ["O", 0.0457, 0.4556, 0.2583], ["Ba", 0.9986, 0.6699, 0.8633], ["Ba", 0.0385, 0.9249, 0.6403], ["O", 0.5319, 0.5621, 0.4132], ["O", 0.6055, 0.4046, 0.2626], ["O", 0.8355, 0.9612, 0.2837], ["O", 0.0706, 0.2503, 0.2879], ["Si", 0.8628, 0.2271, 0.0911], ["O", 0.561, 0.6072, 0.205], ["Ba", 0.5881, 0.0658, 0.597], ["Si", 0.6511, 0.3054, 0.7172], ["O", 0.186, 0.2807, 0.5935], ["Si", 0.389, 0.571, 0.4029], ["O", 0.2983, 0.8862, 0.2965], ["O", 0.3092, 0.7374, 0.146], ["O", 0.8077, 0.0437, 0.5715], ["Si", 0.2535, 0.0745, 0.0379], ["Ba", 0.1681, 0.4125, 0.4292], ["O", 0.6777, 0.1478, 0.9445], ["O", 0.1689, 0.7962, 0.531], ["Ba", 0.0349, 0.8571, 0.2007], ["O", 0.3394, 0.1354, 0.5699], ["Ba", 0.691, 0.3973, 0.453], ["O", 0.8941, 0.1178, 0.1569], ["O", 0.3014, 0.4359, 0.0092], ["O", 0.1606, 0.9893, 0.0827], ["O", 0.0521, 0.6216, 0.4949], ["O", 0.5676, 0.8438, 0.6018], ["Ba", 0.7786, 0.8454, 0.4626], ["Ba", 0.4734, 0.9556, 0.1696], ["Si", 0.6443, 0.1607, 0.0761], ["Ba", 0.8191, 0.4581, 0.9858], ["O", 0.7635, 0.5309, 0.1726], ["Ba", 0.4182, 0.3234, 0.2215], ["Si", 0.9789, 0.3439, 0.2673], ["O", 0.4418, 0.0601, 0.401], ["O", 0.5654, 0.8205, 0.0508], ["O", 0.2857, 0.16, 0.1304], ["Si", 0.8332, 0.1444, 0.6533], ["Ba", 0.3973, 0.373, 0.6259], ["O", 0.9141, 0.7255, 0.6436], ["Ba", 0.3689, 0.8778, 0.4937], ["N", 0.8941, 0.2289, 0.9597], ["O", 0.9752, 0.6874, 0.1218]]}, "run_times": ["r²SCAN and HSE06 on the channel's crystal in our DFT code (8 atoms): 64 s on 16 vCPUs (AMD EPYC).", "melt, quench and vibrations of the glass with PET-MAD, 6 runs (105 atoms): 956 to 3,351 s each on 4 vCPUs (AMD EPYC, Intel Xeon).", "r²SCAN relaxation of the glass in our DFT code, 6 runs (105 atoms): 312 to 780 s each on 16 vCPUs (Intel Xeon).", "levels of the glass in our DFT code, once with HSE06 and twice with dielectric-dependent PBE0, 6 runs (105 atoms): 253 to 724 s each on 16 vCPUs (AMD EPYC, Intel Xeon).", "melt and quench of the insulator on the channel with PET-MAD, 10 runs (251 atoms): 572 to 1,779 s each on 16 vCPUs (AMD EPYC, Intel Xeon).", "r²SCAN relaxation of the stack in our DFT code, 10 runs (251 atoms): 363 to 861 s each on 16 vCPUs (AMD EPYC, Intel Xeon)."]}